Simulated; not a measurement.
{"formula": "HgCd2AuO4", "space_group": "C2/m", "property": "magnetic ground state among collinear orders", "method": {"name": "r²SCAN", "program": "dft", "known_error": "On oxides and halides that come out as metals without a U in our tests, it told rightly whether a magnet has a net moment or is an antiferromagnet in 25 of 44, and gave moments to 32 of 38 that have no magnetic order. Its competing phases and elements may have used any of our builds. Put on one zero, their energies agreed within 0.13 meV per atom in nine of ten, but about one magnetic run in fifty ended in another state."}, "notes": ["The moments are spins alone, and a site's is that within a sphere whose radius is about 0.4 of its atom's shortest bond.", "A label such as O2 counts that element's sites, in the structure's order.", "The values with spin–orbit coupling rest on a further run, with no atom moved and the spins started along c. All the others leave it out.", "Without a U, r²SCAN can turn an insulating oxide or halide with moments into a metal.", "r²SCAN can give a metal moments that are too large, or that the real one lacks, and can choose the wrong order."], "caution": "Some of these results are doubtful; see the notes after them.", "structure": {"cell": {"a": 12.531, "b": 3.464, "c": 5.929, "beta": 99.09}, "sites": [["Hg", "2a", 0, 0, 0], ["Cd", "4i", 0.2489, 0, 0.75], ["Au", "2d", 0, 0.5, 0.5], ["O", "4i", 0.1603, 0, 0.0555], ["O", "4i", 0.3431, 0, 0.4484]], "relaxed_in": "r²SCAN", "starting_structure": "a calculated one from the Alexandria database"}, "values": {"magnetic_order": "antiferromagnetic", "kind_of_order_is_decided_in_this_method": false, "net_moment_μB_per_formula_unit": 0.0, "site_moments_μB": {"Au": [0.19, -0.19], "O2": [0.26, -0.26]}, "with_spin_orbit": {"sizes_of_spin_moments_μB": {"Au": 0.18, "O": {"from": 0.01, "to": 0.24}}}, "without_it_on_the_same_k_points": {"sizes_of_spin_moments_μB": {"Au": 0.19, "O": {"from": 0.01, "to": 0.26}}}, "list_of_orders": [{"order": "the ground state's order (spins opposed in none of the O2–O2 pairs at 3.05 Å, all at 5.73 Å and none at 5.77 Å)", "energy_meV_per_magnetic_atom": -2.0}, {"order": "spins opposed in none of the O2–O2 pairs at 3.05 Å, half at 5.73 Å and none at 5.77 Å", "energy_meV_per_magnetic_atom": -1.5}, {"order": "parallel spins", "energy_meV_per_magnetic_atom": 0}, {"order": "spins opposed in 1/4 of the O2–O2 pairs at 3.05 Å, 3/4 at 5.73 Å and 3/4 at 5.77 Å", "energy_meV_per_magnetic_atom": 17.6}]}, "ground_state": {"method": "r²SCAN", "program": "dft", "energy_above_hull_meV_per_atom": 68}, "notes_on_the_results": {"notes": ["By their coarse meshes of k-points, the list's energies can be several meV off.", "The magnetic order is undecided, since the lowest states are too close to rank with confidence. One of them has a net moment of 1.0 μB per formula unit, and the values are for another. Spins are parallel out to 3.46 Å, and opposed in all of the Au–Au pairs at 5.93 Å and in none at 6.50 Å. The spins form alternating (001) layers, 5.9 Å apart.", "This is the lowest state found from nine collinear starts. The list's distances and energies, per Au, are from rougher runs with fewer k-points, on the structure relaxed from parallel spins. With the full k-points, and relaxed only where that promised a gain, this state lies 0.8 meV per Au below parallel spins. Relaxing this order promised next to no gain, so its structure is the one to which the parallel start relaxed. The list leaves out further states, from +36 up."]}}